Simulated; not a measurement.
{"formula": "WO2(TeO3)", "space_group": "Cc", "property": "relaxed structure and formation energy", "method": {"name": "r²SCAN", "program": "our DFT code", "known_error": "On oxides and halides in our tests, it missed measured formation enthalpies by 0.07 eV per atom and volumes by 1% on average. Its competing phases and elements may have used one too. Put on one zero, their energies agreed within 0.13 meV per atom in nine of ten, but about one magnetic run in fifty ended in another state."}, "notes": ["The values with spin–orbit coupling rest on a further run, with no atom moved. All the others leave it out. In our tests on six compounds, our DFT code and VASP differed by 0.01 eV per atom on average in the coupling's effect on the formation energy.", "The hull is built from a list of measured and predicted phases of these elements, in the same method. Most of those were relaxed by a learned potential and then loosely by DFT, which in a few left the potential's cell as it was.", "In our tests the cohesive energies of 22 transition metals missed by 0.4 eV per atom on average, and a compound carries its elements' errors in proportion.", "A label such as O1 counts that element's sites, in the structure's order.", "The formation energy is relative to bcc W, trigonal Te and O₂ molecules.", "Our list of phases has no other structure of this formula, so none was compared.", "The gap in r²SCAN is typically 20 to 30% too narrow, by our tests."], "values": {"formation_energy_eV_per_atom": -1.728, "energy_above_hull_meV_per_atom": 47, "cohesive_energy_eV_per_atom": 5.22, "band_gap_eV": 2.74, "gap_is_direct": false, "least_direct_gap_eV": 2.83, "density_g_per_cm3": 6.58, "volume_Å3_per_atom": 14.11, "magnetic_order": "none", "formation_energy_with_spin_orbit_eV_per_atom": -1.71, "band_gap_with_spin_orbit_eV": 2.71, "least_direct_gap_with_spin_orbit_eV": 2.78, "dimensions_of_bonding": 3, "is_polar": true, "nearest_neighbours_Å": {"W–O": 1.75, "Te–O": 1.88}, "neighbours": {"W": "6 O at 1.75 to 2.12 Å [WO₆ octahedron, uneven bonds, angles 81 to 100°]", "Te": "4 O (3 at 1.88 to 1.92 and 1 at 2.42 Å) [TeO₃ trigonal pyramid]", "O1, O3 and O4": "1 Te at 1.88 to 1.92 Å and 1 W at 1.96 to 2.02 Å (Te–O–W 138 to 162°)", "O2": "1 W at 1.75 Å and 1 Te at 2.42 Å (W–O–Te 157°)", "O5": "2 W at 1.78 and 2.12 Å (152° apart)"}, "shortest_distances_of_other_pairs_Å": {"W–W": 3.79}, "lowest_mixture_of_other_formulas": [{"formula": "WO3", "space_group": "Pbcn", "share_of_atoms": 0.571, "formation_energy_eV_per_atom": -2.313, "structure_is_from": "the Materials Project"}, {"formula": "TeO2", "space_group": "P4_32_12", "share_of_atoms": 0.429, "formation_energy_eV_per_atom": -1.056, "structure_is_from": "the Materials Project"}], "energy_above_that_mixture_meV_per_atom": 47}, "structure": {"cell": {"a": 8.432, "b": 6.628, "c": 7.568, "beta": 110.94}, "sites": [["W", "4a", 0, 0.0067, 0], ["Te", "4a", 0.0165, 0.4672, 0.7432], ["O", "4a", 0.0249, 0.2836, 0.5506], ["O", "4a", 0.2176, 0.0424, 0.0532], ["O", "4a", 0.2494, 0.446, 0.8841], ["O", "4a", 0.4468, 0.2216, 0.3912], ["O", "4a", 0.4859, 0.4298, 0.7228]], "relaxed_in": "r²SCAN", "before_relaxation": {"source": "a calculated one from the Alexandria database", "space_group": "Cc", "cell": {"a": 8.784, "b": 6.702, "c": 7.557, "beta": 113.04}, "sites": [["W", "4a", 0, 0, 0], ["Te", "4a", 0.0153, 0.4794, 0.7607], ["O", "4a", 0.0096, 0.2905, 0.5614], ["O", "4a", 0.221, 0.0235, 0.0938], ["O", "4a", 0.2499, 0.4677, 0.8917], ["O", "4a", 0.4684, 0.2132, 0.4253], ["O", "4a", 0.4848, 0.4328, 0.7418]]}}, "notes_on_the_results": {"notes": ["DFT reaches this structure both by itself and after a learned potential has taken the relaxation's first steps. No distortion of lower symmetry was looked for, except any that an order of spins or orbitals brings, so the crystal may be unstable against one.", "Through its 6 O, W shares corners with 2 W (W–O–W 152°) and 4 Te. Through its 4 O, Te shares corners with 4 W.", "No moments survive from a start with parallel spins.", "The band gap is indirect, from Γ to the zone-boundary point k = (1, 0, 0). The least direct gap lies at Γ. Here k is in the reciprocal axes of the conventional cell."]}, "run_times": {"relaxation_and_ground_state": ["The learned potential PET-MAD, first guess at the structure, which DFT may not use (14 atoms): 13 s on 4 vCPUs (Intel Xeon).", "Our DFT code, r²SCAN single point, 4 runs (14 atoms): from 9 s (36 k-points) to 25 s (196 k-points) on 4 vCPUs (AMD EPYC), summing to 71 s.", "Our DFT code, r²SCAN relaxation (14 atoms, 48 k-points, 8 steps): 10 s on 16 vCPUs (AMD EPYC).", "Our DFT code, r²SCAN relaxation (14 atoms, 32 k-points, 10 steps): 23 s on 4 vCPUs (AMD EPYC).", "Our DFT code, r²SCAN single point with band energies (14 atoms, 48 k-points, bands at 108 k-points): 10 s on 16 vCPUs (AMD EPYC).", "Our DFT code, r²SCAN single point with band energies (14 atoms, 48 k-points, bands at 10 k-points): 11 s on 4 vCPUs (AMD EPYC).", "Our DFT code, r²SCAN+SOC single point with band energies (14 atoms, 36 k-points, bands at 10 k-points): 14 s on 16 vCPUs (AMD EPYC).", "Together these used 17 vCPU-minutes."]}}